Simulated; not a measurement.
{"formula": "BaAuGa2", "space_group": "Cmcm", "property": "orbital make-up of the electronic states", "method": {"name": "r²SCAN, with Löwdin's projections of the states", "program": "our DFT code", "known_error": "In our tests on 61 crystals, our DFT code and VASP agreed within 0.05 eV on a centre and 1 point on a share nine times in ten, but another choice of orbitals often changes a share by 10 to 60% of itself, and typically moves a centre by 0.1 eV, or by 0.3 for an early metal's d and 0.7 for a metal's p."}, "notes": ["Our DFT code projects the states on free atoms' orbitals, made orthogonal by Löwdin's method, and our own script averages over energy, so counts and shares are approximate.", "A shell's centre is the mean energy of the middle 80% of its filled states, over all its element's atoms, and its marks are the means around their 10% and 90% points. Its count includes its share of the bonds, so a formally empty shell has one too.", "Energies are from the Fermi level, and states are counted down to −12 eV, or −17 for Ba 5p, Ga 4s and Ga 4p. A shell may have gaps between its marks, so its centre is a mean and needn't be a level. Weight in a distant band can pull a mark far out, and the centre too.", "Densities of states are of both spins, and are converged to about 5%, except beside narrow peaks and in dips. Those at the Fermi level are averaged over about 0.1 eV, so beside a steep edge they take in its tail.", "The rest of the states lies in shells that aren't named, such as most elements' outer s, or in no orbital, as between the atoms. Most metals' empty p shells aren't projected on, so their neighbours' counts and shares take in part of that weight.", "The empty d shell of Ba is projected on for the shares, and not for the counts.", "The d shell of Ba is wide enough to take in part of the neighbours' states, so its weight at the Fermi level can be too high.", "These states are calculated without spin–orbit coupling, which would split Au 5d and Ba 5p."], "structure": {"cell": {"a": 4.357, "b": 12.469, "c": 7.314}, "sites": [["Ba", "4c", 0, 0.0528, 0.25], ["Au", "4c", 0, 0.7767, 0.25], ["Ga", "8f", 0, 0.3305, 0.0629]], "relaxed_in": "r²SCAN", "starting_structure": "a calculated one from the Alexandria database"}, "values": {"filled_shells": {"Ba 5p": {"electrons_per_atom": 5.9, "centre_eV": -13.92, "lower_mark_eV": -14.3, "upper_mark_eV": -13.4}, "Au 5d": {"electrons_per_atom": 9.5, "centre_eV": -5.21, "lower_mark_eV": -6.4, "upper_mark_eV": -4.0}, "Ga 4s": {"electrons_per_atom": 1.4, "centre_eV": -5.88, "lower_mark_eV": -9.0, "upper_mark_eV": -1.7}, "Ga 4p": {"electrons_per_atom": 2.5, "centre_eV": -2.72, "lower_mark_eV": -7.9, "upper_mark_eV": -0.4}}, "states_at_the_fermi_level_per_eV_per_atom": 0.4, "mean_states_per_eV_per_atom_in_ranges_from_the_fermi_level": {"−1.5 to 0 eV": 0.51, "−0.3 to 0 eV": 0.45, "0 to 0.3 eV": 0.37, "0 to 1.5 eV": 0.36}, "shares_at_the_fermi_level_percent": {"Ga 4p": 52, "Ba 5d": 29, "Ga 4s": 6, "Au 5d": 6, "the rest": 7}, "states_at_the_fermi_level_per_eV_per_atom_of_its_element": {"Ba 5d": 0.46, "Au 5d": 0.094, "Ga 4s": 0.05, "Ga 4p": 0.42}}, "ground_state": {"method": "r²SCAN", "program": "our DFT code", "energy_above_hull_meV_per_atom": 65, "magnetic_order": "none"}, "notes_on_the_results": {"notes": ["Within 1.5 eV of the Fermi level the density of states, per eV and atom and averaged over about 0.1 eV, is highest (0.58) at −0.75 eV. Within 1.5 eV of the Fermi level it is lowest (0.30) at +1.45 eV."]}, "run_times": {"this_property": ["Our DFT code, r²SCAN single point with density of states, 2 runs (8 atoms, 405 k-points, 2,304-point k-mesh for the density of states): 31 to 33 s each on 16 vCPUs (AMD EPYC).", "Of these, the runs added for the analysis of the shells (methods run: r²SCAN) used 8.3 vCPU-minutes.", "Of these, the runs added for the analysis of the Fermi level (methods run: r²SCAN) used 8.8 vCPU-minutes.", "A calculation may also rest on runs that weren't added for it."]}}